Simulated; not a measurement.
{"subject": "Segregation of O to the coincidence interface of Mo(110) with O-terminated α-quartz SiO2(0001)", "series": ["Guests at the coincidence interface of Mo(110) with O-terminated α-quartz SiO2(0001), in which the guest changes", "O at the interfaces of Mo (bcc), in which the other material or the faces that meet changes"], "method": "Plane-wave PAW r²SCAN, at a cutoff of 540 eV, with no spin–orbit coupling, zero-point energy or entropy. The periodic cell has 203 sites and one guest for every 1.19 nm² of the interface, 9.5 Å from its images. Its size is fixed, and its second interface, whose atoms are held, is 12.6 Å away across the Mo. The learned potential PET-MAD proposed forms at the interface from 114 starts. r²SCAN relaxed 7 of those forms, mostly the likeliest to be lowest. The perfect crystal, in a cell of 128 sites, was searched likewise. The starts had the guest both on sites and in holes, and an atom that it replaces goes to the perfect crystal. A guest beside a vacancy wasn't tried, and a large one may lie lower there. Nor was it tried on the sites of the SiO2 or inside that, where it may lie lower. Relaxations ran to 0.015 eV/Å, looser than the program's default, on 3 k-points with a Gaussian smearing of 0.25 eV. Each energy is a single point on 20 k-points, at a smearing of 0.15 eV, with a search for lower electronic states, extrapolated to no smearing. In those the program solves a few k-points and interpolates to the rest, which isn't its default, and the search's trials take a coarser mesh. The other cells' meshes are about as dense. The other methods are such single points on r²SCAN's lowest structures, scaled to their own volume of Mo: PBEsol (510 eV, lengths × 0.9932) and RPBE (510 eV, lengths × 1.008). Neighbours are an element's atoms up to 1.25 times as far as its nearest. A segregation energy is a form's energy less that of the guest's lowest form in the perfect crystal, so a negative one means that the interface binds it. Whether the guest would dissolve or precipitate isn't tested.", "known_errors": "In our tests on 6 cases at interfaces, twice the area moved the lowest segregation energy by 0.04 eV on average (8% of the mean size, and at most 0.11 eV), and the change in the work of separation by 0.07 eV on average (8% of the mean size, and at most 0.18 eV). Harder searches on other potentials found a form over 0.05 eV lower, in the bulk or at the interface, in none of 20 random cases, and on the faces in 4 of 20. None of those tests had a compound wire or SiO2. ", "lab_check": "Too few measurements could be compared to pass or fail our segregation energies at interfaces. Against the only one, a loosely measured enthalpy at Al's interface with Al₂O₃, r²SCAN bound the guest too weakly, by 57% of the measured size.", "clean_interface": {"method": "r²SCAN", "surface_cells_of_wire_and_partner": [17, 6], "angle_between_their_shortest_lattice_vectors_deg": 4.7, "wire_strain_percent": 0, "partner_principal_strains_percent": [-0.9, -4.3], "wire_thickness_A": 12.6, "partner_thickness_A": 11.2, "wire_atoms_in_a_full_layer": 17, "wire_atoms_added_at_the_interface": -1, "wires_outer_layers": [{"atoms": 16, "spacing_from_the_partners_first_layer_A": 1.59}], "pairs_across_the_interface": {"Mo-O": {"shortest_A": 2.06, "within_2.64_A": {"pairs_per_nm2": 23.5, "mean_A": 2.2}}, "Mo-Si": {"shortest_A": 2.78, "within_3.18_A": {"pairs_per_nm2": 8.4, "mean_A": 3.01}}}, "parted_face": "The faces keep the interface's own arrangement or number of atoms, so they aren't both perfect.", "work_of_adhesion_against_a_perfect_face_J_m2": 6.02, "work_of_parting_one_layer_within_the_wire_J_m2": 5.9, "bonds_that_the_partners_bare_face_formed_A": {"O-O": [1.44, 1.45, 1.61, 1.62]}, "partner": "Every layer of it has distorted, by 0.21 to 0.85 Å.", "found_by": "learned potentials' searches over translations and the number of the wire's atoms, with the lowest forms relaxed in r²SCAN. The orientation and termination were chosen, and the interface was kept sharp."}, "in_the_perfect_crystal": [{"form": "interstitial", "r²SCAN": {"nearest_site_of_the_clean_cell_A": 1.61, "guest_to_neighbours_A": {"Mo": [1.93, 1.93, 2.07, 2.07]}, "guest_Voronoi_volume_A3": 9.9, "largest_move_of_the_host_A": 0.32, "guest_Bader_charge_e": -1.27}}, {"form": "in place of Mo", "r²SCAN": {"site_without_the_guest": {"neighbours": "14 Mo at a mean 2.91 Å", "Voronoi_volume_A3": 15.6}, "guest_off_that_site_A": 1.3, "guest_to_neighbours_A": {"Mo": [2.03, 2.18, 2.18, 2.19, 2.19]}, "guest_Voronoi_volume_A3": 13.4, "largest_move_of_the_host_A": 0.18, "guest_Bader_charge_e": -1.2, "above_the_lowest_eV": 0.32}}], "at_the_interface": [{"form": "interstitial, 0.3 Å from the plane, towards the SiO2", "such_places_per_nm2": 0.84, "r²SCAN": {"nearest_site_of_the_clean_cell_A": 1.91, "guest_to_neighbours_A": {"Mo": [2.01, 2.03, 2.03], "O": [2.66, 2.71, 2.93, 2.96, 3.2, 3.3]}, "guest_Voronoi_volume_A3": 14.2, "largest_move_of_the_host_A": 0.59, "guest_Bader_charge_e": -1.08, "segregation_energy_eV": -3.41}}, {"form": "interstitial, 0.3 Å from the plane, towards the SiO2", "such_places_per_nm2": 0.84, "r²SCAN": {"nearest_site_of_the_clean_cell_A": 1.86, "guest_to_neighbours_A": {"Mo": [1.99, 2.0, 2.04], "O": [2.56, 2.69, 2.75, 2.88]}, "guest_Voronoi_volume_A3": 13.6, "largest_move_of_the_host_A": 0.29, "guest_Bader_charge_e": -1.06, "segregation_energy_eV": -3.27}}, {"form": "interstitial, 0.5 Å from the plane, towards the SiO2", "such_places_per_nm2": 0.84, "r²SCAN": {"nearest_site_of_the_clean_cell_A": 1.78, "guest_to_neighbours_A": {"Mo": [1.97, 2.0, 2.08], "O": [2.43, 2.73, 2.75, 2.76, 3.01], "Si": [2.57]}, "guest_Voronoi_volume_A3": 13.1, "largest_move_of_the_host_A": 0.36, "guest_Bader_charge_e": -1.09, "segregation_energy_eV": -3.22}}, {"form": "interstitial, 0.4 Å from the plane, towards the SiO2", "such_places_per_nm2": 0.84, "r²SCAN": {"nearest_site_of_the_clean_cell_A": 1.74, "guest_to_neighbours_A": {"Mo": [1.96, 1.98, 2.07], "O": [2.45, 2.64, 2.77, 2.79, 2.96], "Si": [2.57]}, "guest_Voronoi_volume_A3": 13.1, "largest_move_of_the_host_A": 0.43, "guest_Bader_charge_e": -1.08, "segregation_energy_eV": -3.12}}, {"form": "interstitial, 0.4 Å from the plane, towards the SiO2", "such_places_per_nm2": 0.84, "r²SCAN": {"nearest_site_of_the_clean_cell_A": 1.73, "guest_to_neighbours_A": {"Mo": [1.94, 1.99, 2.1], "O": [2.46, 2.7, 2.73, 2.81, 2.82, 2.88, 2.93]}, "guest_Voronoi_volume_A3": 11.7, "largest_move_of_the_host_A": 0.85, "guest_Bader_charge_e": -1.08, "segregation_energy_eV": -2.89}}, {"form": "interstitial, 0.3 Å from the plane, towards the SiO2", "such_places_per_nm2": 0.84, "r²SCAN": {"nearest_site_of_the_clean_cell_A": 1.74, "guest_to_neighbours_A": {"Mo": [1.96, 2.0, 2.02], "O": [2.41, 2.65, 2.68, 2.69, 2.76], "Si": [2.51, 3.1]}, "guest_Voronoi_volume_A3": 12.3, "largest_move_of_the_host_A": 0.26, "guest_Bader_charge_e": -1.09, "segregation_energy_eV": -2.68}}], "lowest_form": {"segregation_energy_eV": {"r²SCAN": -3.41, "PBEsol": -3.42, "RPBE": -3.23}, "agreement": "The methods agree on the sign. In r²SCAN, PBEsol and RPBE the interface binds the guest. They span 0.19 eV, or 6% of the largest."}, "cohesion": {"method": "The cell is parted between its two materials by 13 Å of vacuum, with a dipole correction, and relaxed. The change in the work of separation is the guest's energy on the faces less that in its lowest form at the interface (Rice and Wang's measure), so a positive one strengthens it and a negative one embrittles it. This is ideal brittle parting, with no plasticity, and it matters only as far as the guest gathers there. r²SCAN relaxed 6 of the potential's forms on the faces. The two materials stay joined at the cell's second interface.", "lab_check": "This sort missed its lab check, of the sign of a guest's effect on adhesion. With the guest in the lowest form that counted on either face, r²SCAN (in some cases r²SCAN+rVV10) had the right sign in 12 of 13 cases where it lowers a measured adhesion, and in 6 of 11 where it raises one (3 of 11 before we found values on oxides' faces unsound, and stopped counting them). With the guest kept on the wire's face those were 9 of 13 and 9 of 11. Most of the measurements are loose, and a bare face can be far more reactive than a real one.", "doubts": ["The bare oxygen-rich face is far more reactive than a real one, and the lowest way of pairing its oxygens wasn't searched for.", "Some of these results are doubtful; see the notes after them."], "with_the_guest_on_the_face_of_the_wire": {"form": "added, 1.1 Å beyond the outermost plane of the face of Mo", "r²SCAN": {"guest_to_neighbours_A": {"Mo": [2.0, 2.0, 2.13]}, "largest_move_of_the_host_A": 0.11, "guest_Bader_charge_e": -1.15, "change_in_work_function_eV": 0.04, "segregation_energy_eV": -4.71}, "change_in_work_of_separation_eV_per_guest": {"r²SCAN": -1.29, "PBEsol": -1.2, "RPBE": -1.4}, "at_this_coverage": {"r²SCAN": {"J_m2": -0.17, "percent_of_the_clean_work": -2.9}}, "agreement": "The methods agree on the sign. In r²SCAN, PBEsol and RPBE it lowers the work of this parting, which may not be the easiest. They span 0.20 eV, or 14% of the largest."}, "with_the_guest_on_the_face_of_the_other_material": "No value is given. That parting may be the easier one.", "notes_on_the_results": {"doubts": ["In r²SCAN, PBEsol and RPBE, on the faces, the cell without the guest is magnetic, and the guest can change its moments.", "The clean Mo parts more easily within itself, so this isn't where the joint would break, and its own atoms may also gain by staying on the other face.", "So its faces are metastable, and the value of a guest that disturbs them is unsure by up to about 4.3 eV."]}}, "structure": {"about": "The lowest form at the interface, relaxed in r²SCAN, in Å, from the guest outwards. The interface is normal to z.", "cell": [[-5.457, 7.718, 0.0], [-11.824, -5.145, 0.0], [0.071, -0.825, 23.797]], "atoms": "O 0.00 0.00 0.00; Mo 1.25 -0.89 -1.29; Mo 0.39 1.63 -1.14; Mo -1.46 -0.84 -1.13; O -2.63 0.02 0.41; O -0.94 2.53 0.25; O 1.52 -0.30 2.48; O 2.35 -1.76 0.30; Si 2.72 -0.71 1.50; O 1.00 2.21 2.08; O -1.65 -1.73 2.28; Mo -2.61 1.83 -1.07; Mo -0.62 0.46 -3.30; O 3.35 0.50 0.61; Mo 2.85 1.69 -1.03; Si 0.98 1.04 3.20; Si -2.96 -1.10 1.56; Si -0.05 3.24 1.45; Mo -0.74 -3.28 -1.15; O 0.46 -3.61 0.61; O -0.51 0.82 3.76; Mo 0.31 -2.15 -3.30; Mo 2.16 0.42 -3.31; Mo 1.99 -3.58 -0.95; Mo 4.09 -0.81 -1.04; O -3.79 -2.21 0.69; O 0.69 4.39 0.60; Mo -0.58 4.38 -1.17; Mo -4.40 -0.86 -0.97; Mo -2.48 -2.10 -3.31; Mo 1.21 3.04 -3.31; Si -1.44 -2.91 3.37; O -1.03 3.75 2.61; Mo -3.21 -3.29 -1.00; Mo -3.33 0.44 -3.29; Mo -1.54 3.02 -3.27; O -3.88 -0.44 2.70; O 3.82 -1.41 2.45; O 3.52 3.33 0.26; Mo 2.06 4.29 -1.09; Mo 3.06 -2.16 -3.29; O 1.90 1.50 4.43; O -0.18 -2.62 4.32; Si -0.13 -4.84 1.51; O -1.22 -4.30 2.58; Si -1.48 1.04 5.02; O -4.41 2.12 2.33; O 2.32 -3.13 3.82; O -2.95 1.34 4.42; Si -4.17 0.96 3.43; Mo -5.18 1.64 -1.27; Mo 1.21 -0.84 -5.53; Si 3.81 -2.71 3.40; Mo -1.52 -0.85 -5.55; O 5.75 -0.66 0.60; Mo 0.30 1.73 -5.55; Mo 4.87 0.45 -3.22; Si 1.25 -2.85 4.99; O -2.75 -3.02 4.28; Mo 3.93 3.00 -3.28; Mo -1.54 -4.71 -3.28; O 5.15 2.16 2.08; Si 4.63 3.55 1.50; O -1.42 -0.31 5.92; O -6.05 -0.84 0.64; O 1.65 -1.49 5.76; Mo -4.26 3.02 -3.31; O -3.81 -4.94 0.25; Mo -2.43 1.73 -5.53; O 4.46 0.98 4.35; Si 3.25 1.50 5.29; Mo -5.17 -2.12 -3.20; O -1.05 2.29 5.94; O 3.99 4.26 2.79; O 1.68 4.72 4.11; Mo 3.04 1.73 -5.53; Mo -2.42 -6.00 -1.09; Mo -0.62 -3.42 -5.56; O -6.35 1.89 0.47; Si 5.69 1.53 3.45; Mo 3.95 -0.84 -5.52; Mo 2.12 -3.42 -5.53; Mo 6.70 -0.86 -1.20; Mo -6.07 0.44 -3.35; Mo 5.76 -2.14 -3.34; Si 2.98 5.37 3.39; O -5.49 0.76 4.31; Mo -4.26 -0.84 -5.52; O 4.66 -2.36 4.71; Mo -0.61 4.30 -5.54; Mo -4.25 -4.68 -3.29; Si -3.97 -2.75 5.29; Mo -7.03 -0.76 -1.18; Mo 3.02 5.59 -3.32; Si 7.05 -0.36 1.52; O 3.08 0.53 6.57; Mo -3.34 -3.41 -5.51; Mo 2.13 4.29 -5.51; O 6.71 0.41 2.90; O -3.75 -1.40 6.16; O -5.32 -2.60 4.41; O 1.28 -4.09 6.03; O 3.46 3.00 5.85; Si 2.28 -0.78 7.05; Si -2.41 -1.02 6.99; Mo -5.17 1.73 -5.54; Si -0.29 3.04 7.15; O 0.64 4.20 6.54; Mo -0.62 0.45 -7.76; Mo 2.12 0.45 -7.75; Mo 0.31 -2.13 -7.77; Mo 5.76 1.74 -5.52; O 1.08 -0.44 8.08; O -1.83 -2.37 7.66; O -0.98 -5.36 6.17; O 0.73 2.09 7.94; O 7.96 -1.57 2.07; Mo -2.45 -2.10 -7.75; Mo 1.21 3.01 -7.76; Mo -1.53 3.02 -7.77; Mo -3.35 0.46 -7.78; O -4.05 -3.97 6.32; Si 6.15 -2.50 5.30; Si 0.31 -4.90 7.04; Mo 3.02 -2.12 -7.76; Si -6.68 0.98 5.34; O -2.60 -0.02 8.22; O 3.37 -1.70 7.78; Mo 6.66 -0.82 -5.53; O 6.68 -1.09 5.84; Mo -6.98 -0.85 -5.54; O -4.48 1.51 7.70; Si 0.74 0.86 8.97; Si 4.28 3.70 7.06; O -1.36 3.60 8.23; Mo 4.85 0.45 -7.75; O -0.01 -3.96 8.29; Mo 3.94 3.03 -7.73; Mo -1.51 -4.69 -7.76; O -6.71 -0.24 6.39; O -8.05 1.10 4.49; Mo -4.23 3.01 -7.78; Si -1.14 -3.04 8.95; Mo -5.15 -2.14 -7.74; O 5.22 2.59 7.73; Si -3.71 0.86 8.96; Mo -7.90 1.73 -5.54; Mo -6.06 0.46 -7.76; O 3.34 4.32 8.22; Mo 5.76 -2.14 -7.74; O -0.64 0.81 9.83; Si 3.54 -2.79 8.94; Mo 3.03 5.60 -7.76; O 6.07 0.14 8.05; Si 7.26 -0.17 7.01; Mo 1.18 -0.82 -10.01; Mo -1.50 -0.86 -9.97; Mo 0.27 1.76 -10.01; O -0.45 -1.97 9.97; O 1.88 1.05 10.12; O -3.34 -5.99 7.83; Mo -2.41 1.73 -10.06; O 2.20 -2.98 9.83; Mo -0.63 -3.37 -9.97; Mo 3.05 1.74 -9.99; Si 5.68 1.50 8.83; O -3.07 1.95 10.00; Mo 3.96 -0.83 -9.93; Mo 2.13 -3.42 -10.00; Mo 7.58 0.44 -7.75; O -2.08 -3.97 9.92; Mo -4.28 -0.81 -9.97; Mo -0.63 4.32 -10.01; O -4.54 -0.13 9.96; O 4.53 1.08 9.92; Mo 2.13 4.32 -9.95; Mo -3.34 -3.42 -9.99; Si 3.33 5.77 8.96; O -4.90 -3.03 9.64; O 4.60 -2.21 10.10; Mo -5.20 1.76 -10.07; Mo -0.72 -0.45 11.48; Mo 5.74 1.75 -9.96; Mo -1.47 2.05 11.44; Mo 4.89 4.30 -9.99; Mo 0.53 -2.91 11.57; Mo 2.21 -0.28 11.75; Mo 1.26 2.29 11.73; Mo 6.63 -0.82 -10.01; O -7.10 0.89 9.78; Mo -3.30 -0.53 11.69; Mo -2.47 -2.97 11.73; Mo 3.14 -2.83 11.68; Mo 4.84 -0.35 11.51; Mo 0.39 4.69 11.61; Mo 4.05 2.22 11.66; Mo -4.27 2.37 11.68; Mo -1.39 -5.47 11.42; O 7.63 -1.95 10.13; Mo -7.86 1.73 -10.02; Mo -6.05 -0.26 11.45; Mo -5.04 -3.00 11.59; Mo 3.12 4.70 11.76; Mo 7.52 -0.42 11.72"}, "run_times": ["relaxations with the learned potential PET-MAD, which propose the guest's sites, 3 runs (128 to 203 atoms): 157 to 1,569 s each on 16 vCPUs (AMD EPYC).", "r²SCAN relaxation, 4 runs (128 to 129 atoms): 162 to 492 s each on 8 vCPUs (AMD EPYC).", "r²SCAN single point, with a search for lower electronic states, in the DFT code, 9 runs (128 to 204 atoms): 34 to 196 s each on one H200.", "PBEsol stresses of the perfect crystal, for its lattice, in the DFT code (1 atoms): 5 s on 16 vCPUs (AMD EPYC).", "PBEsol single point, with a search for lower electronic states, in the DFT code, 6 runs (128 to 204 atoms): 32 to 106 s each on one H200.", "RPBE stresses of the perfect crystal, for its lattice, in the DFT code (1 atoms): 4 s on 16 vCPUs (AMD EPYC).", "RPBE single point, with a search for lower electronic states, in the DFT code, 8 runs (128 to 204 atoms): 19 to 134 s each on one H200.", "r²SCAN relaxation, 17 runs (203 to 204 atoms): 14 to 81 s each on one H200.", "r²SCAN relaxation, 3 runs (204 atoms): 18 to 21 s each on one H100.", "r²SCAN single point, with a search for lower electronic states, in the DFT code, 5 runs (203 to 204 atoms): 56 to 243 s each on one H100.", "PBEsol single point, with a search for lower electronic states, in the DFT code, 2 runs (203 atoms): 31 to 116 s each on one H100."]}